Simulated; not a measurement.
{"material": "amorphous SiO₂/largely crystalline HfO₂ with an oxide layer of 75% Nd and 25% Sr", "family": "dipole layers between amorphous silica and largely crystalline hafnia", "design": {"dopant": "Nd", "codopant": "Sr", "share": 25}, "added_cations_1e14_per_cm2": {"Nd": 5.44, "Sr": 1.81}, "method": "Learned potentials made this structure. NEP89 quenched the two films, and PET-MAD relaxed them, and then, with every mass set to 25 u, melted the middle of the stack at 5000 K, held it at 3200 K for 4.5 ps, cooled it to 1400 K in 9 ps and then to 100 K, and relaxed it. r²SCAN in our DFT code at 500 eV (PAW, Γ point, dipole correction) then relaxed it for up to 12 steps, towards 0.12 eV/Å. Atoms tagged 0 stayed where the potentials put them, and those tagged 2 moved as one body. The undoped stacks' and crystalline oxides' values were calculated beforehand in our DFT code, with the same PAW files. A threshold shift is the vacuum step of a blank, which is the same stack with a layer of HfO₂, less this stack's. The learned potential is poor for open 4f shells, so it melted La in place of Nd, and only the DFT relaxation tells the two apart. There Nd is trivalent, with its 4f electrons held in the core, so their levels are left out of the gap.", "check_against_measurements": "This method missed its check: for six elements, differences between mean shifts were 0.32 V off, where 0.25 was allowed and predicting no change gives 0.44. That supports a large change's direction, and not its size. The other quantities are unchecked. No measured shift was compared for Nd. Measured with Sr alone, in other stacks: the most negative of five caps of unknown dose (Kirsch et al., Applied Physics Letters, 2008), whose shifts were 0.25 to 0.6 V in size (Sivasubramani et al., VLSI Symposium 2007).", "limits": "There is no silicon channel, gate metal or fixed charge, and the layer was put at the interface by hand. The potentials have no explicit long-range electrostatics. PET-MAD's energies favour large dipoles more than r²SCAN's do, so it probably exaggerates differences between layers. The slab's free faces can set its gap. The melt's height is fixed by an assumed volume for each oxide, which the added thickness mostly repeats.", "note": "This is one small glass. Its step scatters from glass to glass by 0.6 to 1.2 V, depending on the layer, so only the mean of many is a prediction. A state's shares are as our DFT code divides it among the atoms, and another division would give other shares.", "caution": "Some of these results are doubtful; see the notes after them.", "zero_of_the_shifts": "The blank only adds HfO₂ to HfO₂, which should shift nothing, yet its vacuum step lies 0.26 ± 0.05 V from that of the stack with no layer, for an unknown cause. So the zero of these shifts is unsure by about that much, and those from the blank were mostly more negative than the measured ones.", "threshold_shift_of_all_cells_V": {"mean": -0.916, "standard_error": 0.079, "cells": 127, "mean_from_the_stack_with_no_layer": -0.652}, "r2SCAN": {"vacuum_step_hafnia_less_silica_eV": 1.788, "slab_gap_eV": 2.358, "highest_filled_state_shares": {"O": 0.96, "Si": 0.0, "Hf": 0.04, "Nd": 0.0, "Sr": 0.0}, "lowest_empty_state_shares": {"O": 0.66, "Si": 0.26, "Hf": 0.0, "Nd": 0.0, "Sr": 0.08}, "threshold_shift_V": -3.38, "largest_force_left_eV_per_angstrom": 0.669, "dopants": {"Nd": {"effective_coordination_number": 5.1, "oxygen_bond_angstrom": 2.385, "share_of_its_oxygens_on_Si": 0.31, "share_of_its_oxygens_on_Hf": 0.69}, "Sr": {"effective_coordination_number": 4.22, "oxygen_bond_angstrom": 2.519, "share_of_its_oxygens_on_Si": 0.89, "share_of_its_oxygens_on_Hf": 0.11}}, "Si_O_Si_bridges": 44, "oxygens_on_one_Si": 9, "O_O_bonds": 0}, "structure_from_the_learned_potentials": {"cell_angstrom": [10.5, 10.5, 29.0], "elements": "O O O Si O O Si O O Si Si Si O O Si Si O Si O Si O Si Si Si O O Si O Si O O O Si Si O O Si O O Si O O Si O O O O O O O O O O Si O Si Si O O Si O O O O O O O O Si O O O O O O O Hf Hf Hf Hf Hf Hf O Hf O Hf O O O O Hf O Hf O O O Hf O O Hf O O O O O O Hf Hf O O O O Hf Hf O O O O O O O O O O Hf O O O O O Hf Hf Hf Hf O Hf O Hf O O O O O Hf O Nd O Sr Nd O O Sr O O Nd O Nd Nd O Nd O O O", "tags": "1001000010000011101111011111001000101000010000101111001100011000011101012112222121111112122211222211221111112121212121112122212122112222121212211111111111111111111", "positions_angstrom": [[1.046, 0.448, 12.806], [1.394, 6.51, 7.298], [8.62, 4.161, 5.041], [0.88, 7.213, 10.993], [8.257, 10.079, 8.58], [5.277, 7.773, 5.513], [3.845, 8.242, 6.081], [9.301, 0.424, 6.479], [4.666, 8.162, 10.176], [4.896, 7.31, 8.791], [1.675, 0.043, 8.666], [8.517, 4.153, 8.169], [9.757, 8.275, 7.212], [2.667, 0.768, 7.629], [8.31, 10.039, 10.257], [7.026, 2.08, 10.752], [5.916, 2.787, 11.742], [6.628, 7.547, 6.366], [4.498, 5.893, 9.588], [0.764, 10.298, 11.367], [4.082, 2.264, 9.848], [10.103, 6.72, 13.654], [4.367, 3.67, 6.084], [4.722, 7.929, 13.556], [9.776, 0.045, 10.749], [0.239, 3.844, 10.829], [9.142, 4.045, 10.941], [0.3, 6.326, 12.188], [2.022, 5.938, 5.916], [6.277, 7.185, 7.933], [3.751, 9.168, 13.311], [3.202, 4.806, 5.949], [3.911, 0.792, 6.619], [8.727, 9.536, 7.13], [6.572, 2.574, 9.267], [3.847, 7.892, 7.684], [7.845, 8.542, 12.769], [3.892, 2.138, 5.661], [4.679, 3.568, 7.673], [0.535, 7.675, 8.019], [0.061, 2.708, 6.21], [8.517, 2.527, 11.016], [7.195, 4.681, 5.711], [7.486, 8.92, 6.299], [1.434, 8.998, 8.263], [0.747, 5.16, 5.199], [6.288, 8.376, 13.273], [3.81, 9.864, 5.838], [0.184, 7.074, 9.511], [7.063, 0.47, 10.748], [0.336, 7.912, 14.421], [3.767, 1.49, 12.459], [7.202, 4.192, 7.249], [10.064, 4.243, 5.86], [8.026, 8.668, 11.124], [4.001, 6.821, 10.911], [5.148, 2.332, 8.601], [7.341, 6.294, 5.65], [0.371, 0.977, 8.465], [4.25, 2.654, 11.501], [1.918, 0.197, 10.254], [2.702, 7.331, 5.326], [9.688, 4.899, 7.312], [8.979, 2.593, 8.286], [5.714, 4.137, 5.233], [2.403, 6.661, 10.753], [3.448, 4.013, 11.66], [8.45, 4.793, 9.638], [9.943, 1.676, 7.334], [8.53, 7.131, 13.258], [5.21, 1.019, 7.615], [0.906, 8.701, 11.514], [10.037, 0.948, 23.959], [3.09, 4.642, 20.281], [8.305, 9.701, 18.359], [1.288, 3.341, 21.943], [3.04, 4.758, 22.424], [1.287, 2.096, 23.531], [8.293, 7.34, 23.534], [8.159, 2.599, 15.979], [6.54, 4.759, 22.424], [6.9, 0.761, 18.574], [1.285, 4.356, 17.738], [10.173, 0.562, 18.742], [4.706, 5.451, 17.92], [4.831, 2.579, 16.424], [6.357, 4.801, 20.365], [8.299, 8.59, 21.952], [3.15, 1.688, 17.59], [1.289, 5.869, 22.144], [10.04, 10.004, 22.437], [1.291, 8.59, 21.951], [1.604, 2.612, 16.793], [8.632, 8.231, 16.088], [10.043, 8.636, 23.914], [3.039, 8.638, 23.907], [8.289, 2.093, 23.529], [3.037, 3.391, 23.899], [8.695, 6.726, 18.943], [3.142, 10.173, 17.149], [10.038, 3.389, 23.904], [4.788, 0.62, 22.14], [10.164, 4.691, 20.302], [6.142, 7.485, 19.628], [1.161, 7.112, 18.264], [6.385, 3.274, 15.244], [1.6, 8.451, 19.676], [2.967, 0.462, 13.961], [4.791, 5.873, 22.136], [0.936, 2.045, 19.17], [6.536, 3.39, 23.895], [10.319, 1.376, 16.837], [3.037, 10.006, 22.433], [8.073, 8.331, 19.813], [3.044, 6.196, 23.952], [7.444, 0.772, 16.502], [8.291, 0.616, 22.145], [8.565, 1.739, 19.207], [8.745, 4.186, 17.008], [3.023, 9.894, 20.262], [3.038, 0.95, 23.955], [9.238, 2.319, 14.41], [1.286, 0.618, 22.146], [4.786, 3.346, 21.941], [6.538, 10.007, 22.433], [6.515, 10.004, 20.266], [6.54, 6.196, 23.952], [3.348, 3.82, 16.057], [8.294, 3.341, 21.943], [8.291, 5.869, 22.14], [1.326, 3.869, 19.766], [4.715, 8.947, 19.667], [4.787, 2.096, 23.525], [4.792, 7.342, 23.531], [10.039, 6.194, 23.957], [10.04, 4.756, 22.429], [10.144, 9.48, 20.19], [1.29, 7.341, 23.535], [3.376, 7.335, 20.071], [6.542, 8.638, 23.904], [2.098, 9.887, 15.501], [4.79, 8.595, 21.948], [6.536, 0.95, 23.953], [4.747, 5.811, 19.809], [3.659, 8.372, 17.81], [6.755, 9.124, 15.877], [1.342, 9.9, 18.169], [2.252, 4.248, 9.632], [9.853, 6.422, 16.965], [4.373, 0.794, 15.459], [4.747, 7.266, 15.015], [6.614, 4.878, 13.395], [6.12, 2.558, 18.001], [8.356, 9.779, 13.637], [3.086, 6.223, 16.768], [1.71, 2.068, 14.821], [10.216, 10.1, 15.014], [0.36, 3.426, 13.341], [5.205, 10.235, 17.997], [8.147, 4.113, 19.308], [10.248, 5.389, 14.579], [4.546, 6.688, 12.412], [8.695, 4.616, 12.355]]}, "structure_after_r2SCAN": {"cell_angstrom": [10.5, 10.5, 29.0], "elements": "O O O Si O O Si O O Si Si Si O O Si Si O Si O Si O Si Si Si O O Si O Si O O O Si Si O O Si O O Si O O Si O O O O O O O O O O Si O Si Si O O Si O O O O O O O O Si O O O O O O O Hf Hf Hf Hf Hf Hf O Hf O Hf O O O O Hf O Hf O O O Hf O O Hf O O O O O O Hf Hf O O O O Hf Hf O O O O O O O O O O Hf O O O O O Hf Hf Hf Hf O Hf O Hf O O O O O Hf O Nd O Sr Nd O O Sr O O Nd O Nd Nd O Nd O O O", "tags": "1001000010000011101111011111001000101000010000101111001100011000011101012112222121111112122211222211221111112121212121112122212122112222121212211111111111111111111", "positions_angstrom": [[1.048, 0.465, 12.763], [1.394, 6.51, 7.298], [8.62, 4.161, 5.041], [0.975, 7.191, 10.927], [8.257, 10.079, 8.58], [5.277, 7.773, 5.513], [3.845, 8.242, 6.081], [9.301, 0.424, 6.479], [4.74, 7.873, 10.287], [4.896, 7.31, 8.791], [1.675, 0.043, 8.666], [8.517, 4.153, 8.169], [9.757, 8.275, 7.212], [2.667, 0.768, 7.629], [8.35, 10.036, 10.243], [7.085, 2.087, 10.743], [5.992, 2.827, 11.713], [6.628, 7.547, 6.366], [4.442, 5.795, 9.282], [0.828, 10.278, 11.342], [4.085, 2.422, 9.846], [10.193, 6.882, 13.599], [4.367, 3.67, 6.084], [4.662, 8.119, 13.381], [9.838, -0.016, 10.706], [0.296, 3.884, 10.816], [9.19, 4.065, 10.934], [0.38, 6.385, 12.165], [2.022, 5.938, 5.916], [6.277, 7.185, 7.933], [3.892, 9.491, 13.06], [3.202, 4.806, 5.949], [3.911, 0.792, 6.619], [8.727, 9.536, 7.13], [6.584, 2.532, 9.25], [3.847, 7.892, 7.684], [7.864, 8.564, 12.661], [3.892, 2.138, 5.661], [4.679, 3.568, 7.673], [0.535, 7.675, 8.019], [0.061, 2.708, 6.21], [8.58, 2.544, 10.955], [7.195, 4.681, 5.711], [7.486, 8.92, 6.299], [1.434, 8.998, 8.263], [0.747, 5.16, 5.199], [6.312, 8.262, 13.092], [3.81, 9.864, 5.838], [0.166, 7.075, 9.488], [7.126, 0.482, 10.76], [0.358, 8.137, 14.3], [3.471, 2.179, 12.395], [7.202, 4.192, 7.249], [10.064, 4.243, 5.86], [8.05, 8.641, 11.023], [4.024, 6.341, 10.893], [5.148, 2.332, 8.601], [7.341, 6.294, 5.65], [0.371, 0.977, 8.465], [4.38, 3.016, 11.406], [1.962, 0.257, 10.229], [2.702, 7.331, 5.326], [9.688, 4.899, 7.312], [8.979, 2.593, 8.286], [5.714, 4.137, 5.233], [2.4, 6.507, 10.578], [3.955, 4.59, 11.328], [8.472, 4.799, 9.628], [9.943, 1.676, 7.334], [8.614, 7.188, 13.135], [5.21, 1.019, 7.615], [1.096, 8.696, 11.388], [10.456, 1.081, 23.688], [3.512, 4.767, 19.994], [8.787, 9.831, 18.127], [1.706, 3.474, 21.672], [3.459, 4.892, 22.154], [1.706, 2.229, 23.26], [8.712, 7.474, 23.263], [8.184, 2.766, 15.853], [6.958, 4.893, 22.153], [7.302, 0.78, 18.231], [1.575, 4.554, 17.528], [10.51, 0.675, 18.581], [5.048, 5.578, 17.626], [4.975, 2.809, 16.152], [6.778, 4.9, 20.074], [8.718, 8.723, 21.681], [3.439, 1.874, 17.344], [1.708, 6.002, 21.873], [10.459, 10.138, 22.166], [1.71, 8.724, 21.68], [1.774, 2.758, 16.661], [8.555, 8.121, 15.93], [10.462, 8.77, 23.643], [3.458, 8.772, 23.636], [8.708, 2.227, 23.258], [3.456, 3.524, 23.628], [9.033, 6.792, 18.815], [3.39, 10.347, 16.907], [10.457, 3.523, 23.634], [5.207, 0.754, 21.87], [10.576, 4.864, 20.057], [6.512, 7.607, 19.346], [1.421, 7.296, 17.95], [6.528, 3.488, 14.957], [2.023, 8.57, 19.396], [2.997, 0.725, 13.814], [5.21, 6.006, 21.865], [1.24, 2.255, 18.877], [6.955, 3.523, 23.624], [10.656, 1.4, 16.669], [3.456, 10.14, 22.162], [8.457, 8.447, 19.582], [3.463, 6.329, 23.682], [7.894, 0.735, 16.158], [8.71, 0.75, 21.874], [8.855, 1.875, 18.911], [8.993, 4.294, 16.821], [3.439, 10.034, 20.009], [3.457, 1.084, 23.684], [9.345, 2.337, 14.32], [1.705, 0.752, 21.875], [5.205, 3.48, 21.67], [6.957, 10.141, 22.162], [6.897, 10.125, 19.951], [6.959, 6.33, 23.681], [3.531, 4.057, 15.788], [8.713, 3.474, 21.672], [8.71, 6.003, 21.87], [1.728, 4.028, 19.557], [5.082, 9.055, 19.401], [5.206, 2.23, 23.254], [5.211, 7.476, 23.26], [10.458, 6.328, 23.686], [10.459, 4.889, 22.158], [10.537, 9.59, 19.968], [1.709, 7.475, 23.264], [3.77, 7.43, 19.812], [6.96, 8.772, 23.634], [2.202, 10.171, 15.324], [5.209, 8.728, 21.678], [6.955, 1.083, 23.682], [5.179, 5.918, 19.524], [3.812, 8.565, 17.668], [6.786, 9.254, 15.563], [1.704, 10.108, 18.012], [2.192, 4.266, 9.443], [10.015, 6.548, 16.813], [4.534, 1.048, 15.143], [4.671, 7.687, 14.939], [6.77, 5.312, 13.43], [6.539, 2.564, 17.491], [8.29, 9.827, 13.528], [3.278, 6.374, 16.66], [1.797, 2.323, 14.658], [10.157, 10.326, 14.937], [0.353, 3.58, 13.359], [5.594, 10.247, 17.598], [8.613, 4.19, 19.159], [10.35, 5.556, 14.524], [4.349, 6.745, 12.483], [8.737, 4.639, 12.33]]}, "notes_on_the_results": {"known_limit": "Where our DFT code holds a lanthanide's 4f shell in the core, it uses pslibrary's PAW files with an added f projector. That projector was set by agreement with VASP, so a repeat in VASP isn't wholly independent. "}, "run_times": ["melt and quench of 2 cells with the learned potential PET-MAD, 64 runs (163 atoms): 2,033 to 6,012 s each on 4 vCPUs (AMD EPYC, Intel Xeon).", "r²SCAN relaxation in our DFT code, 127 runs (163 atoms): 137 to 803 s each on 16 vCPUs (AMD EPYC, Intel Xeon).", "HSE06 single point in our DFT code, 4 runs (163 atoms): 498 to 912 s each on 16 vCPUs (AMD EPYC, Intel Xeon)."]}